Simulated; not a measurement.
{"formula": "Ag(BF4)Cl", "space_group": "P4/nmm", "property": "altermagnetism and spin splitting", "method": {"name": "r²SCAN", "program": "dft", "known_error": "Its classing of a given order agreed with a second analysis for all 137 antiferromagnets in our tests, so it is as sure as the calculated order and structure."}, "notes": ["These values belong to the calculated collinear order, which may well not be the real one, and another order would have others.", "The remaining notes are on the crystal's structure and ground state.", "r²SCAN can choose the wrong magnetic order, or give one to a crystal that really has none."], "caution": "The crystal's structure or ground state is in some doubt; see the notes after the results.", "values": {"is_altermagnet": false, "largest_spin_moment_within_a_sphere_μB": 0.18}, "structure": {"origin_choice": 2, "cell": {"a": 6.892, "c": 4.738}, "sites": [["Ag", "2c", 0.25, 0.25, 0.1562], ["B", "2a", 0.75, 0.25, 0], ["Cl", "2c", 0.25, 0.25, 0.6578], ["F", "8i", 0.25, 0.5858, 0.1745]], "relaxed_in": "r²SCAN", "starting_structure": "a calculated one, made by putting other elements into a structure from the Materials Project or the Crystallography Open Database and relaxing it with the learned potential PET-OMat"}, "ground_state": {"method": "r²SCAN", "program": "dft", "energy_above_hull_meV_per_atom": 49, "magnetic_order": "antiferromagnetic"}, "notes_on_the_results": {"notes": ["In the calculated order, spins are opposed in all of the Ag–Ag pairs at 4.74 Å and in half at 5.09 Å. The real crystal's pattern can be another.", "It isn't an altermagnet, since a translation takes one spin's atoms to the other's, which makes the two spins' bands the same at every k-point. None of the orders that were searched is one.", "The remaining notes are on the crystal's structure and ground state.", "In r²SCAN, a gap as narrow as this crystal's is often half the real one, or less."]}}